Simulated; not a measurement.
{"material": "TiB₂ on SiGe(110)", "family": "metallic compounds on silicon and germanium", "design": {"semiconductor": "SiGe", "face": "(110)", "contact": "TiB2"}, "name": "TiB₂ on SiGe(110)", "semiconductor": "SiGe", "semiconductor_face": "(110)", "contact": "TiB2", "contact_structure": "AlB₂ type", "contact_space_group": "P6/mmm", "spin": "none, so any magnetic order is left out", "terminating_element": null, "segregated_element": null, "method": "Periodic cells of alternating semiconductor and contact, each with two interfaces and its own orientation of the contact, which takes the strain. The learned potential PET-MAD chose each cell's endings and arrangement. Our DFT code then relaxed all but the semiconductor's middle in r²SCAN (PAW, 480 eV). A barrier joins r²SCAN's Fermi level to the bulk's HSE06 band edges through the electrostatic potential in that middle, with spin–orbit coupling in the valence edge. It and the interface energy are means of the cell's two interfaces. The interface energy is against the bulk semiconductor and the strained contact, whose strain energy is the learned potential's, at the chemical potentials given, which are in the middle of any range that is left free, and against the pure element for any added atoms. That with no reservoir has each cell at the potentials that favour it least, of those that the two crystals allow. A relaxation has settled once its forces are under 0.12 eV/Å and the next step promises under 0.03 eV, or once they are under 0.35 eV/Å and two steps have gained under 0.03 eV.", "check_against_measurements": {"summary": "This method failed its comparison with measurements on such contacts. Against published barriers of 12 compound contacts on Si and Ge, half of them sputtered nitrides and most with one reading, it was 0.30 eV off (root mean square). The difference between two contacts was 0.36 eV off, which is worse than the 0.26 eV of predicting none, and had the right sign in only 7 of 18 pairs that differ by 0.2 eV or more. Three of the nitrides, including the worst miss, had an amorphous layer at the interface, which the calculation lacks, but it fails without them too. SiGe and interface energies are unchecked. So these values are this method's, and aren't known to be a real contact's.", "properties": {}}, "notes": ["with one cell, the barrier is that of the arrangement found, and another search could give a different one", "every interface is clean and at 0 K; the search lets the outer 3 to 4 Å of each crystal mix, which for a reactive metal can take up most or all of the contact, as that may be only 11 Å thick", "the search is short and can miss the lowest arrangement, and the barriers have no image lowering or band bending", "the k-mesh is shifted to leave out the zone's centre, so states at a band's very edge aren't sampled; a negative barrier means that the Fermi level lies in the band, and its size is rough", "VASP supplied the band edges' small steps from the k-mesh to the true extrema, and the spin–orbit shift", "SiGe is an ordered crystal, which stands for the alloy with equal parts"], "electron_barrier_eV": 0.68, "hole_barrier_eV": 0.36, "hse06_band_gap_eV": 1.03, "interface_energy_J_per_m2": 2.06, "interface_energy_with_no_reservoir_J_per_m2": 3.47, "values_are": "means over the cells", "cells_without_a_result": 0, "barrier_standard_error_eV": 0.14, "barrier_standard_error_is": "from the 0.14 eV by which such a contact's cells usually scatter", "chemical_potentials_against_the_elements_eV": {"Si": 0.01, "Ge": 0.01, "Ti": -1.69, "B": -0.84}, "cells": [{"contact_face": "(10-10)", "contact_strains_percent": [-0.2, -0.7], "area_angstrom2": 87.0, "formula": "B90Ge54Si52Ti54", "electron_barrier_eV": 0.68, "hole_barrier_eV": 0.36, "interface_energy_J_per_m2": 2.06, "rough_electron_barriers_at_the_semiconductors_upper_and_lower_faces_from_the_field_in_its_middle_eV": [0.77, 0.58], "k_mesh": [4, 4, 1], "largest_force_eV_per_angstrom": 0.077, "relaxation_settled": true, "thickest_mixed_layer_angstrom": 0.0, "contact_atoms": 144, "contact_atoms_over_3.6_angstrom_from_the_semiconductors": 91, "structure_from_the_learned_potential": {"lattice_angstrom": [[7.841, 5.545, 0.0], [-7.841, 5.545, 0.0], [-3.928, -0.033, 40.493]], "species": ["Ti", "Ti", "Ti", "Ti", "Ti", "Ti", "Ti", "Ti", "Ti", "B", "B", "B", "B", "B", "B", "B", "B", "B", "B", "B", "B", "B", "B", "B", "B", "B", "B", "Ti", "Ti", "Ti", "Ti", "Ti", "Ti", "Ti", "Ti", "Ti", "Si", "Si", "Si", "Ge", "Si", "Ge", "Ge", "Ge", "Ge", "Ge", "Ge", "Ge", "Si", "Si", "Si", "Ge", "Si", "Si", "Si", "Ge", "Ge", "Si", "Si", "Ge", "Ge", "Si", "Si", "Si", "Si", "Ge", "Ge", "Ge", "Ge", "Si", "Si", "Si", "Si", "Ge", "Ge", "Ge", "Ge", "Si", "Si", "Si", "Si", "Ge", "Ge", "Ge", "Ge", "Si", "Si", "Si", "Si", "Ge", "Ge", "Ge", "Ge", "Si", "Si", "Si", "Si", "Ge", "Ge", "Ge", "Ge", "Si", "Si", "Si", "Si", "Ge", "Ge", "Ge", "Ge", "Si", "Si", "Si", "Si", "Ge", "Ge", "Ge", "Ge", "Ge", "Ge", "Si", "Si", "Ge", "Ge", "Si", "Si", "Si", "Si", "Si", "Ge", "Si", "Ge", "Ge", "Ge", "Ge", "Ge", "Ge", "Ge", "Ge", "Si", "Si", "Si", "Si", "Ti", "Ti", "Ti", "Ti", "Ti", "Ti", "Ti", "Ti", "Ti", "B", "B", "B", "B", "B", "B", "B", "B", "B", "B", "B", "B", "B", "B", "B", "B", "B", "B", "Ti", "Ti", "Ti", "Ti", "Ti", "Ti", "Ti", "Ti", "Ti", "B", "B", "B", "B", "B", "B", "B", "B", "B", "B", "B", "B", "B", "B", "B", "B", "B", "B", "Ti", "Ti", "Ti", "Ti", "Ti", "Ti", "Ti", "Ti", "Ti", "B", "B", "B", "B", "B", "B", "B", "B", "B", "B", "B", "B", "B", "B", "B", "B", "B", "B", "Ti", "Ti", "Ti", "Ti", "Ti", "Ti", "Ti", "Ti", "Ti", "B", "B", "B", "B", "B", "B", "B", "B", "B", "B", "B", "B", "B", "B", "B", "B", "B", "B"], "cartesian_positions_angstrom": [[1.893, 4.914, -16.326], [-2.466, 5.53, -16.325], [-0.724, 3.069, -16.325], [-5.073, 3.675, -16.319], [4.514, 6.76, -16.315], [0.155, 7.379, -16.314], [-6.818, 6.144, -16.316], [-4.21, 7.992, -16.31], [-1.587, 9.844, -16.308], [1.442, 2.754, -15.445], [-0.291, 5.227, -15.441], [-4.651, 5.829, -15.438], [-2.897, 3.373, -15.431], [4.072, 4.601, -15.426], [2.336, 7.063, -15.427], [-2.03, 7.688, -15.428], [0.6, 9.535, -15.426], [-1.139, 0.919, -15.426], [0.576, 3.998, -14.62], [-3.766, 4.601, -14.602], [3.212, 5.832, -14.589], [-0.261, 10.777, -14.586], [-1.16, 6.458, -14.583], [-5.53, 7.061, -14.56], [-2.019, 2.153, -14.556], [1.471, 8.293, -14.553], [-2.905, 8.918, -14.519], [1.026, 6.126, -13.742], [-1.599, 4.323, -13.736], [-3.365, 6.732, -13.752], [5.426, 5.544, -13.741], [2.694, 3.676, -13.736], [-0.694, 8.618, -13.731], [-5.916, 4.878, -13.723], [3.65, 7.969, -13.719], [0.141, 1.879, -13.709], [-2.938, 8.92, -12.377], [-5.549, 7.072, -12.293], [-2.013, 2.216, -12.212], [-1.197, 6.513, -12.205], [1.528, 8.191, -12.174], [3.256, 5.688, -12.164], [-0.198, 10.696, -12.132], [-3.77, 4.518, -12.048], [0.429, 4.156, -11.882], [-5.793, 6.819, -9.841], [-1.994, 1.534, -9.823], [1.798, 7.173, -9.79], [-0.056, 0.106, -9.78], [3.796, 5.839, -9.795], [-3.873, 5.377, -9.761], [-1.856, 6.672, -9.74], [0.16, 5.382, -9.708], [-1.961, 8.327, -7.953], [2.033, 2.709, -7.902], [3.908, 4.196, -7.974], [-0.049, 9.759, -7.852], [-1.942, 2.79, -7.81], [1.893, 8.39, -7.772], [-3.92, 4.11, -7.764], [0.084, 4.067, -7.752], [-3.902, 5.557, -5.865], [-0.011, 0.02, -5.873], [0.003, 5.549, -5.873], [3.92, 5.517, -5.925], [1.96, 6.924, -5.876], [-1.956, 6.966, -5.927], [5.871, 6.924, -5.874], [-5.857, 6.925, -5.891], [-1.96, 8.317, -3.921], [1.96, 2.772, -3.921], [1.96, 8.317, -3.921], [-1.96, 2.772, -3.921], [-3.921, 4.158, -3.921], [0.0, 9.703, -3.921], [0.0, 4.158, -3.921], [3.921, 4.158, -3.921], [0.0, 0.0, -1.96], [3.921, 5.545, -1.96], [-3.921, 5.545, -1.96], [0.0, 5.545, -1.96], [-1.96, 6.931, -1.96], [-5.881, 6.931, -1.96], [1.96, 6.931, -1.96], [5.881, 6.931, -1.96], [1.96, 2.772, 0.0], [-1.96, 2.772, 0.0], [-1.96, 8.317, 0.0], [1.96, 8.317, 0.0], [0.0, 9.703, 0.0], [3.921, 4.158, 0.0], [-3.921, 4.158, 0.0], [0.0, 4.158, 0.0], [3.921, 5.545, 1.96], [0.0, 5.545, 1.96], [-7.841, 5.545, 1.96], [-3.921, 5.545, 1.96], [-5.881, 6.931, 1.96], [5.881, 6.931, 1.96], [-1.96, 6.931, 1.96], [1.96, 6.931, 1.96], [-1.96, 2.772, 3.921], [1.96, 8.317, 3.921], [1.96, 2.772, 3.921], [-1.96, 8.317, 3.921], [3.921, 4.158, 3.921], [0.0, 4.158, 3.921], [0.0, 9.703, 3.921], [-3.921, 4.158, 3.921], [0.016, 5.561, 5.861], [-3.939, 5.56, 5.874], [3.918, 5.551, 5.87], [-0.003, -0.038, 5.931], [5.879, 6.919, 5.873], [1.96, 6.968, 5.937], [-5.898, 6.917, 5.869], [-1.944, 6.923, 5.891], [3.992, 4.066, 7.747], [0.0, 4.112, 7.756], [-2.033, 2.853, 7.759], [1.97, 2.786, 7.798], [-3.988, 4.2, 7.848], [-0.011, 9.722, 7.981], [-1.897, 8.252, 7.901], [1.955, 8.297, 7.991], [4.055, 5.381, 9.697], [0.049, 5.373, 9.754], [-0.138, 0.288, 9.785], [-2.135, 1.612, 9.757], [-3.986, 5.637, 9.77], [1.919, 1.52, 9.804], [2.058, 6.684, 9.832], [-1.883, 6.803, 9.826], [4.309, 4.166, 11.846], [0.15, 4.462, 12.006], [-4.117, 5.124, 12.114], [0.994, 8.853, 12.142], [7.119, 5.715, 12.151], [-2.406, 2.595, 12.129], [1.883, 2.204, 12.18], [2.735, 6.461, 12.276], [-1.638, 7.035, 12.276], [-3.791, 7.407, 13.666], [-1.24, 9.197, 13.682], [-6.347, 5.518, 13.684], [-1.996, 4.839, 13.683], [-0.282, 2.406, 13.689], [3.234, 8.588, 13.693], [0.549, 6.689, 13.705], [2.313, 4.294, 13.7], [4.936, 6.1, 13.715], [1.009, 8.888, 14.454], [1.89, 2.125, 14.51], [-1.617, 7.032, 14.512], [2.753, 6.43, 14.511], [-2.456, 2.719, 14.517], [-4.189, 5.204, 14.538], [7.125, 5.804, 14.54], [0.146, 4.57, 14.566], [4.49, 3.97, 14.584], [0.146, 10.113, 15.365], [-5.07, 6.434, 15.376], [1.88, 7.662, 15.371], [-3.328, 3.962, 15.382], [-1.591, 1.49, 15.388], [1.016, 3.342, 15.393], [-0.738, 5.8, 15.395], [-2.483, 8.271, 15.399], [3.622, 5.197, 15.403], [-5.516, 4.27, 16.253], [-0.295, 7.964, 16.256], [-2.905, 6.115, 16.267], [0.587, 1.184, 16.266], [4.067, 7.35, 16.269], [-1.16, 3.646, 16.278], [1.448, 5.502, 16.278], [3.19, 3.038, 16.281], [5.809, 4.883, 16.279], [3.626, 5.196, 17.174], [1.016, 3.342, 17.171], [-1.595, 1.494, 17.166], [1.885, 7.659, 17.152], [-0.73, 5.808, 17.169], [-3.338, 3.959, 17.163], [0.148, 10.116, 17.153], [-2.47, 8.268, 17.171], [-5.08, 6.425, 17.16], [2.756, 6.428, 18.035], [0.144, 4.575, 18.037], [-2.469, 2.727, 18.035], [1.016, 8.887, 18.028], [-1.599, 7.039, 18.037], [-4.211, 5.192, 18.03], [7.118, 5.805, 18.03], [4.5, 3.959, 18.038], [1.888, 2.11, 18.036], [0.579, 6.732, 18.904], [-2.034, 4.883, 18.906], [3.194, 8.581, 18.9], [-1.161, 9.195, 18.903], [-3.776, 7.347, 18.907], [-6.388, 5.498, 18.9], [4.937, 6.116, 18.905], [2.322, 4.268, 18.908], [-0.29, 2.418, 18.906], [2.757, 6.425, 19.787], [0.144, 4.574, 19.789], [-2.469, 2.726, 19.786], [1.016, 8.887, 19.783], [-1.598, 7.038, 19.789], [-4.212, 5.191, 19.785], [7.116, 5.805, 19.784], [4.501, 3.958, 19.789], [1.887, 2.11, 19.788], [1.886, 7.655, 20.658], [-0.726, 5.806, 20.662], [-3.341, 3.958, 20.657], [0.144, 10.118, 20.657], [-2.469, 8.27, 20.66], [-5.084, 6.424, 20.659], [-1.598, 1.493, 20.657], [3.629, 5.191, 20.661], [1.016, 3.342, 20.662], [-0.29, 7.962, 21.539], [-2.905, 6.115, 21.539], [-5.52, 4.267, 21.536], [5.808, 4.881, 21.538], [3.194, 3.036, 21.543], [0.579, 1.186, 21.539], [4.065, 7.346, 21.536], [1.453, 5.498, 21.542], [-1.162, 3.649, 21.54], [1.888, 7.654, 22.411], [-0.725, 5.804, 22.415], [-3.342, 3.957, 22.408], [0.144, 10.116, 22.41], [-2.468, 8.269, 22.413], [-5.084, 6.425, 22.411], [-1.599, 1.491, 22.409], [3.631, 5.19, 22.416], [1.016, 3.341, 22.415], [1.016, 8.884, 23.279], [-1.596, 7.037, 23.283], [-4.215, 5.193, 23.273], [7.11, 5.805, 23.279], [4.503, 3.956, 23.285], [1.885, 2.112, 23.288], [-2.471, 2.722, 23.276], [2.761, 6.424, 23.284], [0.146, 4.57, 23.288]]}, "structure_relaxed_in_r2scan": {"lattice_angstrom": [[7.841, 5.545, 0.0], [-7.841, 5.545, 0.0], [-3.921, -0.038, 40.36]], "species": ["Ti", "Ti", "Ti", "Ti", "Ti", "Ti", "Ti", "Ti", "Ti", "B", "B", "B", "B", "B", "B", "B", "B", "B", "B", "B", "B", "B", "B", "B", "B", "B", "B", "Ti", "Ti", "Ti", "Ti", "Ti", "Ti", "Ti", "Ti", "Ti", "Si", "Si", "Si", "Ge", "Si", "Ge", "Ge", "Ge", "Ge", "Ge", "Ge", "Ge", "Si", "Si", "Si", "Ge", "Si", "Si", "Si", "Ge", "Ge", "Si", "Si", "Ge", "Ge", "Si", "Si", "Si", "Si", "Ge", "Ge", "Ge", "Ge", "Si", "Si", "Si", "Si", "Ge", "Ge", "Ge", "Ge", "Si", "Si", "Si", "Si", "Ge", "Ge", "Ge", "Ge", "Si", "Si", "Si", "Si", "Ge", "Ge", "Ge", "Ge", "Si", "Si", "Si", "Si", "Ge", "Ge", "Ge", "Ge", "Si", "Si", "Si", "Si", "Ge", "Ge", "Ge", "Ge", "Si", "Si", "Si", "Si", "Ge", "Ge", "Ge", "Ge", "Ge", "Ge", "Si", "Si", "Ge", "Ge", "Si", "Si", "Si", "Si", "Si", "Ge", "Si", "Ge", "Ge", "Ge", "Ge", "Ge", "Ge", "Ge", "Ge", "Si", "Si", "Si", "Si", "Ti", "Ti", "Ti", "Ti", "Ti", "Ti", "Ti", "Ti", "Ti", "B", "B", "B", "B", "B", "B", "B", "B", "B", "B", "B", "B", "B", "B", "B", "B", "B", "B", "Ti", "Ti", "Ti", "Ti", "Ti", "Ti", "Ti", "Ti", "Ti", "B", "B", "B", "B", "B", "B", "B", "B", "B", "B", "B", "B", "B", "B", "B", "B", "B", "B", "Ti", "Ti", "Ti", "Ti", "Ti", "Ti", "Ti", "Ti", "Ti", "B", "B", "B", "B", "B", "B", "B", "B", "B", "B", "B", "B", "B", "B", "B", "B", "B", "B", "Ti", "Ti", "Ti", "Ti", "Ti", "Ti", "Ti", "Ti", "Ti", "B", "B", "B", "B", "B", "B", "B", "B", "B", "B", "B", "B", "B", "B", "B", "B", "B", "B"], "cartesian_positions_angstrom": [[1.873, 4.943, -16.248], [-2.484, 5.56, -16.246], [-0.738, 3.103, -16.24], [-5.088, 3.706, -16.242], [4.5, 6.792, -16.239], [0.141, 7.409, -16.242], [-6.833, 6.176, -16.237], [-4.231, 8.022, -16.235], [-1.597, 9.876, -16.241], [1.429, 2.785, -15.363], [-0.303, 5.258, -15.363], [-4.668, 5.861, -15.363], [-2.912, 3.404, -15.354], [4.056, 4.635, -15.362], [2.315, 7.096, -15.355], [-2.045, 7.717, -15.362], [0.586, 9.564, -15.361], [-1.159, 0.952, -15.355], [0.56, 4.024, -14.515], [-3.792, 4.628, -14.51], [3.188, 5.861, -14.505], [-0.281, 10.803, -14.506], [-1.172, 6.49, -14.504], [-5.546, 7.093, -14.471], [-2.034, 2.187, -14.467], [1.456, 8.329, -14.474], [-2.916, 8.949, -14.476], [1.008, 6.171, -13.66], [-1.616, 4.359, -13.655], [-3.39, 6.772, -13.691], [5.405, 5.574, -13.691], [2.704, 3.704, -13.667], [-0.702, 8.652, -13.679], [-5.947, 4.918, -13.652], [3.63, 7.997, -13.654], [0.126, 1.899, -13.64], [-2.922, 8.944, -12.382], [-5.575, 7.105, -12.211], [-2.038, 2.192, -12.166], [-1.253, 6.603, -12.134], [1.499, 8.239, -12.115], [3.272, 5.758, -12.118], [-0.229, 10.754, -12.082], [-3.795, 4.582, -12.025], [0.484, 4.119, -11.925], [-5.792, 6.83, -9.79], [-1.998, 1.568, -9.782], [1.757, 7.218, -9.76], [-0.064, 0.13, -9.721], [3.771, 5.896, -9.748], [-3.878, 5.378, -9.713], [-1.818, 6.596, -9.691], [0.205, 5.328, -9.678], [-1.95, 8.314, -7.957], [2.038, 2.712, -7.85], [3.906, 4.194, -7.978], [-0.059, 9.76, -7.82], [-1.942, 2.81, -7.77], [1.876, 8.398, -7.733], [-3.931, 4.097, -7.738], [0.094, 4.055, -7.715], [-3.904, 5.552, -5.853], [-0.016, 0.03, -5.859], [0.002, 5.554, -5.859], [3.927, 5.521, -5.924], [1.96, 6.915, -5.863], [-1.964, 6.959, -5.927], [5.87, 6.923, -5.863], [-5.853, 6.91, -5.873], [-1.96, 8.317, -3.921], [1.96, 2.772, -3.921], [1.96, 8.317, -3.921], [-1.96, 2.772, -3.921], [-3.921, 4.158, -3.921], [0.0, 9.703, -3.921], [0.0, 4.158, -3.921], [3.921, 4.158, -3.921], [0.0, 0.0, -1.96], [3.921, 5.545, -1.96], [-3.921, 5.545, -1.96], [0.0, 5.545, -1.96], [-1.96, 6.931, -1.96], [-5.881, 6.931, -1.96], [1.96, 6.931, -1.96], [5.881, 6.931, -1.96], [1.96, 2.772, 0.0], [-1.96, 2.772, 0.0], [-1.96, 8.317, 0.0], [1.96, 8.317, 0.0], [0.0, 9.703, 0.0], [3.921, 4.158, 0.0], [-3.921, 4.158, 0.0], [0.0, 4.158, 0.0], [3.921, 5.545, 1.96], [0.0, 5.545, 1.96], [-7.841, 5.545, 1.96], [-3.921, 5.545, 1.96], [-5.881, 6.931, 1.96], [5.881, 6.931, 1.96], [-1.96, 6.931, 1.96], [1.96, 6.931, 1.96], [-1.96, 2.772, 3.921], [1.96, 8.317, 3.921], [1.96, 2.772, 3.921], [-1.96, 8.317, 3.921], [3.921, 4.158, 3.921], [0.0, 4.158, 3.921], [0.0, 9.703, 3.921], [-3.921, 4.158, 3.921], [0.019, 5.55, 5.858], [-3.938, 5.567, 5.862], [3.924, 5.553, 5.864], [0.009, -0.034, 5.927], [5.885, 6.912, 5.868], [1.958, 6.96, 5.933], [-5.892, 6.92, 5.864], [-1.935, 6.907, 5.874], [4.01, 4.059, 7.729], [-0.003, 4.098, 7.749], [-2.039, 2.85, 7.742], [1.98, 2.803, 7.776], [-3.984, 4.2, 7.82], [-0.007, 9.72, 7.979], [-1.887, 8.253, 7.856], [1.976, 8.285, 7.985], [4.095, 5.336, 9.694], [0.064, 5.384, 9.72], [-0.148, 0.319, 9.747], [-2.16, 1.651, 9.762], [-3.977, 5.651, 9.725], [1.923, 1.54, 9.778], [2.098, 6.654, 9.822], [-1.868, 6.816, 9.79], [4.4, 4.115, 11.918], [0.125, 4.56, 12.019], [-4.186, 5.145, 12.073], [1.008, 8.871, 12.063], [7.197, 5.723, 12.122], [-2.439, 2.657, 12.111], [1.875, 2.149, 12.162], [2.679, 6.546, 12.243], [-1.626, 7.092, 12.208], [-3.792, 7.408, 13.627], [-1.212, 9.221, 13.666], [-6.364, 5.532, 13.684], [-2.031, 4.889, 13.643], [-0.295, 2.422, 13.651], [3.211, 8.608, 13.678], [0.54, 6.739, 13.69], [2.305, 4.32, 13.651], [4.928, 6.138, 13.664], [1.004, 8.915, 14.462], [1.884, 2.148, 14.459], [-1.626, 7.06, 14.466], [2.748, 6.453, 14.471], [-2.467, 2.749, 14.469], [-4.202, 5.222, 14.499], [7.108, 5.829, 14.504], [0.127, 4.594, 14.503], [4.482, 3.991, 14.511], [0.137, 10.141, 15.35], [-5.082, 6.46, 15.345], [1.872, 7.684, 15.35], [-3.337, 3.983, 15.353], [-1.606, 1.518, 15.354], [1.007, 3.367, 15.348], [-0.748, 5.826, 15.354], [-2.49, 8.296, 15.354], [3.616, 5.222, 15.358], [-5.521, 4.293, 16.232], [-0.308, 7.988, 16.225], [-2.914, 6.141, 16.23], [0.577, 1.211, 16.23], [4.059, 7.374, 16.233], [-1.169, 3.671, 16.234], [1.437, 5.523, 16.234], [3.182, 3.066, 16.232], [5.796, 4.906, 16.242], [3.618, 5.218, 17.121], [1.007, 3.367, 17.118], [-1.606, 1.52, 17.118], [1.876, 7.681, 17.113], [-0.74, 5.83, 17.119], [-3.345, 3.984, 17.118], [0.136, 10.142, 17.116], [-2.482, 8.293, 17.119], [-5.089, 6.452, 17.116], [2.747, 6.449, 17.99], [0.134, 4.598, 17.99], [-2.477, 2.751, 17.991], [1.006, 8.911, 17.987], [-1.611, 7.062, 17.99], [-4.218, 5.218, 17.987], [7.106, 5.831, 17.989], [4.49, 3.983, 17.991], [1.88, 2.136, 17.99], [0.57, 6.755, 18.863], [-2.043, 4.906, 18.866], [3.184, 8.606, 18.862], [-1.171, 9.218, 18.862], [-3.786, 7.372, 18.867], [-6.398, 5.523, 18.862], [4.927, 6.139, 18.864], [2.312, 4.292, 18.865], [-0.299, 2.442, 18.866], [2.748, 6.448, 19.739], [0.136, 4.599, 19.74], [-2.478, 2.75, 19.74], [1.007, 8.911, 19.737], [-1.606, 7.063, 19.74], [-4.221, 5.215, 19.738], [7.106, 5.83, 19.739], [4.492, 3.983, 19.74], [1.878, 2.135, 19.74], [1.878, 7.679, 20.613], [-0.735, 5.83, 20.615], [-3.35, 3.983, 20.613], [0.136, 10.143, 20.613], [-2.478, 8.294, 20.614], [-5.093, 6.448, 20.614], [-1.608, 1.518, 20.614], [3.62, 5.215, 20.615], [1.007, 3.367, 20.616], [-0.299, 7.986, 21.487], [-2.914, 6.138, 21.488], [-5.528, 4.292, 21.488], [5.799, 4.906, 21.488], [3.185, 3.061, 21.49], [0.57, 1.21, 21.489], [4.055, 7.371, 21.486], [1.444, 5.523, 21.491], [-1.171, 3.673, 21.49], [1.88, 7.68, 22.362], [-0.735, 5.83, 22.365], [-3.352, 3.982, 22.362], [0.134, 10.141, 22.362], [-2.476, 8.294, 22.362], [-5.094, 6.448, 22.363], [-1.611, 1.516, 22.361], [3.624, 5.216, 22.364], [1.006, 3.366, 22.364], [1.008, 8.91, 23.235], [-1.606, 7.062, 23.237], [-4.222, 5.216, 23.232], [7.1, 5.828, 23.234], [4.497, 3.983, 23.235], [1.876, 2.136, 23.238], [-2.482, 2.746, 23.234], [2.754, 6.452, 23.237], [0.137, 4.596, 23.238]]}}], "notes_on_the_results": {"notes": ["the search could add or remove atoms at the chemical potentials given, as if from a reservoir, and the interface energy includes what that gained; had the two crystals been their only source, with pure elements left over, the same cells would give 3.47 J/m², or less if those elements reacted in turn"]}, "run_times": ["structure search with the learned potential PET-MAD, 7 runs (174 to 250 atoms): 549 to 1,816 s each on 16 vCPUs (AMD EPYC, Intel Xeon).", "r²SCAN relaxation in our DFT code (250 atoms): 483 s on 16 vCPUs (AMD EPYC).", "r²SCAN single point in our DFT code (250 atoms): 810 s on 60 vCPUs (Intel Xeon)."]}